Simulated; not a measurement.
{"formula": "Sr11Ge4N6", "space_group": "P4/nbm", "property": "spin–orbit splittings at the band edges", "method": {"name": "r²SCAN with spin–orbit coupling", "program": "dft", "known_error": "In our tests on 11 semiconductors with no atom heavier than tellurium, r²SCAN's split-off energies were typically 5% under the measured ones (in Carrier and Wei, arXiv:cond-mat/0403409), while its gaps are usually too narrow, and its spin splittings have had only one test against measurement (Sakano et al., arXiv:1205.3005)."}, "notes": ["The bands, and so the gap, were made self-consistent with spin–orbit coupling, with no atom moved.", "The crystal has an inversion, which with time reversal keeps every level twofold, so no band's spins are split."], "caution": "The crystal's structure or ground state is in some doubt; see the notes after the results.", "values": {"r²SCAN_gap_without_the_coupling_eV": 0.33, "r²SCAN_gap_with_the_coupling_eV": 0.29, "valence_top_at": "Z", "conduction_bottom_at": "A", "valence_spin_splitting_meV": 0, "valence_spin_splitting_coefficient_α_eV_Å": 0, "conduction_spin_splitting_meV": 0, "conduction_spin_splitting_coefficient_α_eV_Å": 0}, "structure": {"origin_choice": 2, "cell": {"a": 7.275, "c": 18.759}, "sites": [["Sr", "2a", 0.25, 0.25, 0], ["Sr", "4g", 0.25, 0.25, 0.2736], ["Sr", "8m", 0.0304, 0.9696, 0.1295], ["Sr", "8m", 0.0781, 0.9219, 0.5995], ["Ge", "2b", 0.25, 0.25, 0.5], ["Ge", "2c", 0.75, 0.25, 0], ["Ge", "4h", 0.75, 0.25, 0.2584], ["N", "4g", 0.25, 0.25, 0.144], ["N", "8m", 0.106, 0.894, 0.3166]], "relaxed_in": "r²SCAN", "starting_structure": "a measured one from the Crystallography Open Database"}, "ground_state": {"method": "r²SCAN", "program": "dft", "energy_above_hull_meV_per_atom": 8, "magnetic_order": "none"}, "notes_on_the_results": {"notes": ["Without the coupling, neither edge is a threefold level that lies clear of the other bands, so no split-off energy is given.", "The remaining notes are on the crystal's structure and ground state.", "In r²SCAN, a gap as narrow as this crystal's is often half the real one, or less."]}, "run_times": {"this_property": ["r²SCAN+SOC single point with band energies (42 atoms, 16 k-points, with a search for the band edges over many further k-points): 77 s on 16 vCPUs (AMD EPYC)."]}}